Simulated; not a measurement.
{"formula": "Fe(BF4)F", "space_group": "C2/c", "property": "orbital make-up of the electronic states", "method": {"name": "r²SCAN+U (U = 2.5 eV on Fe), with Löwdin's projections of the states", "program": "our DFT code", "known_error": "In our tests on eleven compounds of Cr to Ni, VASP's U, which acts on other orbitals than our DFT code's, gave the d states 1 to 9 points more of the valence edge, in one made the lowest empty state another band's, and moved the d states' centre up by up to 0.4 eV and the anion's p down by up to 0.6 in the five where those were compared, while another choice of orbitals often changes a share by 10 to 60% of itself."}, "notes": ["Our DFT code projects the states on free atoms' orbitals, made orthogonal by Löwdin's method, and our own script averages over energy, so counts and shares are approximate.", "A shell's centre is the mean energy of the middle 80% of its filled states, over all its element's atoms, and its marks are the means around their 10% and 90% points. Its count includes its share of the bonds, so a formally empty shell has one too.", "What a shell has below the lowest energy that is counted, as in the 2s bands of N, O and F, is left out, so its count can be short.", "Energies are from the valence-band top, and states are counted down to −12 eV. A shell may have gaps between its marks, so its centre is a mean and needn't be a level. Weight in a distant band can pull a mark far out, and the centre too.", "The U lowers the filled states of the shell that it acts on and raises the empty ones, so these figures depend on its size.", "The shares of the highest filled and the lowest empty state are means over any states that are degenerate with them. Those within 0.3 eV can differ, since a flatter band nearby can outweigh that state.", "The rest of the states lies in shells that aren't named, such as most elements' outer s, or in no orbital, as between the atoms. Most metals' empty p shells aren't projected on, so their neighbours' counts and shares take in part of that weight.", "The remaining notes are on the crystal's structure and ground state.", "In our tests on five chlorides and bromides, the gap in r²SCAN with a U was up to 1.5 eV too narrow. We have tested no fluoride, whose gap may be several eV too narrow.", "r²SCAN+U can choose the wrong magnetic order, or give one to a crystal that really has none."], "caution": "The crystal's structure or ground state is in some doubt; see the notes after the results.", "values": {"filled_shells": {"Fe 3d": {"electrons_per_atom": 6.1, "centre_eV": -3.04, "lower_mark_eV": -6.3, "upper_mark_eV": -0.3}, "B 2p": {"electrons_per_atom": 0.8, "centre_eV": -8.21, "lower_mark_eV": -8.5, "upper_mark_eV": -6.6}, "F 2p": {"electrons_per_atom": 5.6, "centre_eV": -5.66, "lower_mark_eV": -8.7, "upper_mark_eV": -3.8}}, "shares_within_0.3_eV_of_the_valence_band_top_percent": {"Fe 3d": 96, "F 2p": 3}, "shares_within_0.3_eV_of_the_conduction_band_bottom_percent": {"Fe 3d": 96, "F 2p": 3, "the rest": 1}, "shares_of_the_highest_filled_state_percent": {"Fe 3d": 96, "F 2p": 4}, "shares_of_the_lowest_empty_state_percent": {"Fe 3d": 96, "F 2p": 3, "the rest": 1}}, "structure": {"cell": {"a": 6.954, "b": 8.123, "c": 7.227, "beta": 116.09}, "sites": [["Fe", "4a", 0, 0, 0], ["B", "4e", 0, 0.3404, 0.25], ["F", "4e", 0, 0.9189, 0.25], ["F", "8f", 0.0868, 0.2407, 0.147], ["F", "8f", 0.1614, 0.4396, 0.3931]], "relaxed_in": "r²SCAN+U (U = 2.5 eV on Fe)", "starting_structure": "a calculated one from the Alexandria database"}, "ground_state": {"method": "r²SCAN+U", "program": "our DFT code", "energy_above_hull_meV_per_atom": 5, "magnetic_order": "antiferromagnetic"}, "notes_on_the_results": {"notes": ["The remaining notes are on the crystal's structure and ground state.", "The crystal lies 5 meV per atom above another structure of this formula, one from our own calculations in space group P4/n.", "The electrons with a U may settle in several states, and this is the lowest that a search found in this cell."]}, "run_times": {"this_property": ["Our DFT code, r²SCAN+U single point with density of states (14 atoms, 100 k-points, 1,089-point k-mesh for the density of states, spin-polarised): 67 s on 16 vCPUs (AMD EPYC)."]}}